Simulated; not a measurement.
{"formula": "MnSbO4", "space_group": "Cmmm", "property": "refractive index and optical absorption", "method": {"name": "r²SCAN+U+rVV10 by independent particles, moved to HSE06's gap, without excitons, local fields, phonons or spin–orbit coupling", "program": "dft", "known_error": "We have no test on magnets, and in our tests on 54 other crystals with direct gaps over 1.2 eV, it missed the refractive index measured below the gap by 3% on average."}, "notes": ["In a magnet one shift for all transitions is crude, and those within an ion's own shell, which colour many such crystals, are missing. If p, d or f levels of Sb form a band edge, spin–orbit coupling mixes them, which can brighten a weak or forbidden transition, though not one that parity forbids.", "The onsets share the error of HSE06's gap. In our tests on 44 magnetic insulators of 3d metals, HSE06 missed the measured gap, mostly an edge of absorption, by 0.7 eV on average, and was usually too wide.", "The remaining notes are on the crystal's structure and ground state.", "In our tests on oxides, the gap in r²SCAN with a U missed measured ones by 0.5 eV on average, and was about as often too wide as too narrow.", "r²SCAN+U+rVV10 can choose the wrong magnetic order, or give one to a crystal that really has none."], "caution": "Some of these results are doubtful; see the notes after them.", "values": {"refractive_index_at_long_wavelengths": 2.04, "electronic_permittivity": 4.19, "refractive_index_at_589_nm": 2.1, "refractive_index_at_589_nm_by_polarisation": {"along a": 2.09, "along b": 1.97, "along c": 2.24}, "birefringence_at_long_wavelengths": 0.26, "birefringence_at_589_nm": 0.277, "abbe_number": 23, "onset_of_direct_absorption_at_1_per_μm_eV": 3.45, "onset_above_band_gap_eV": 0.08, "onset_of_direct_absorption_at_10_per_μm_eV": 3.52, "direct_absorption_at_589_nm_per_μm": 0, "efficiency_of_an_ideal_solar_cell_0.5_μm_thick_by_direct_absorption_percent": 1.4}, "structure": {"cell": {"a": 6.427, "b": 7.011, "c": 3}, "sites": [["Mn", "2a", 0, 0, 0], ["Sb", "2c", 0.5, 0, 0.5], ["O", "4h", 0.1907, 0, 0.5], ["O", "4i", 0, 0.3151, 0]], "relaxed_in": "r²SCAN+U+rVV10 (U = 1.7 eV on Mn)", "starting_structure": "a calculated one from the Materials Project"}, "ground_state": {"method": "r²SCAN+U+rVV10", "program": "dft", "energy_above_hull_meV_per_atom": 0, "magnetic_order": "antiferromagnetic"}, "notes_on_the_results": {"notes": ["Every transition is moved up by 1.53 eV, which makes the least direct gap 3.45 eV, as in HSE06. The band gap in HSE06 is 3.36 eV, and without phonons nothing is absorbed between the two.", "The transition across r²SCAN+U+rVV10's least direct gap is weak: its Kane energy 2|p|²/m is 0.14 eV, as a mean over polarisations (0.11 along a, 0.32 along b and 0.00 along c). The first transition at that point whose mean Kane energy is 1 eV or more lies 2.80 eV higher. But absorption is strong just above that gap, so the transition across the least direct gap doesn't describe the edge.", "The polarisations' onsets lie close together: their spread, from where one reaches 1 per μm to where all do, is 0.06 eV.", "Up to 10 eV, the mean ε₂, smoothed by 0.1 eV, has 5 peaks, of which the lowest in energy and the most prominent are 0.89 at 3.6 eV, 4.1 at 5.2 eV, 3.9 at 6.0 eV and 4.6 at 7.4 eV.", "The mean indices, the absorption, its onsets and the efficiency are from n and k averaged over the three principal polarisations, whose permittivities are the eigenvalues of the complex tensor. The electronic permittivity is the mean of those eigenvalues in the static limit, and so needn't be the mean index squared.", "The order of its spins splits polarisations that the given structure makes alike, so the spread of the onsets is unsure, and the birefringence may owe something to that order.", "The remaining notes are on the crystal's structure and ground state.", "The crystal's relaxation moved far from the starting structure.", "The crystal's relaxation began in space group P2/m with 6 atoms in the primitive cell, and ended within 0.03 Å of the higher symmetry of space group Cmmm.", "The crystal's strongest bonds, judged by their lengths, formed layers before its relaxation, and now form a three-dimensional network.", "Only estimates put some other structures of this formula higher, so one may still be lower. They rest partly on a stored DFT result in the DFT code's r²SCAN+U, shifted by a fit to the scale of the DFT code's r²SCAN+U+rVV10, and partly on a structure that a learned potential relaxed, and DFT didn't."]}, "run_times": {"this_property": ["HSE06 single point with band energies (12 atoms, 50 k-points, bands at 7 k-points, spin-polarised): 20 s on 16 vCPUs (Intel Xeon).", "r²SCAN+U+rVV10 single point with independent-particle optics (12 atoms, 288 k-points, 144-point k-mesh for the optics, 96 bands, k·p interpolation between the k-points, spin-polarised): 75 s on 16 vCPUs (Intel Xeon).", "r²SCAN+U+rVV10 single point with independent-particle optics (12 atoms, 288 k-points, 1 k-point for the optics, 27 empty bands, spin-polarised): 10 s on 16 vCPUs (AMD EPYC).", "Together these used 28 vCPU-minutes."]}}